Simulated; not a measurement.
{"formula": "CsNaSe", "space_group": "P4/nmm", "property": "effective masses", "method": {"name": "r²SCAN+rVV10 without spin–orbit coupling or phonons, as the bare bands' conductivity masses, averaged over each edge's carriers at 300 K", "program": "The DFT code and BoltzTraP2 26.3.1", "known_error": "In our tests against HSE06 with spin–orbit coupling, r²SCAN's mean masses were 8% off for the electrons of 12 semiconductors and 13% off for the holes of nine, which were mostly too light."}, "notes": ["A carrier's mass is the harmonic mean over directions.", "The distance to the next band is the least at one k-point, among the states within 0.1 eV of the edge.", "Spin–orbit coupling splits a degenerate valence top, and can make the holes' density-of-states mass lighter.", "The remaining notes are on the crystal's structure and ground state.", "The gap in r²SCAN+rVV10 is typically 20 to 30% too narrow, by our tests."], "caution": "The crystal's structure or ground state is in some doubt; see the notes after the results.", "values": {"electron_mass_mₑ": 0.27, "electron_masses_by_direction_mₑ": {"in the ab plane": 0.27, "along c": 0.28}, "electron_density_of_states_mass_mₑ": 0.27, "effective_density_of_conduction_states_at_300_K_per_cm3": 3.4e+18, "conduction_bottom_at": "Γ", "distance_to_the_next_conduction_band_eV": 0.13, "hole_mass_mₑ": 1.8, "hole_masses_by_direction_mₑ": {"in the ab plane": 1.4, "along c": 3.4}, "hole_density_of_states_mass_mₑ": 2.8, "effective_density_of_valence_states_at_300_K_per_cm3": 1.2e+20, "valence_top_at": "Z", "distance_to_the_next_valence_band_eV": 0.0}, "structure": {"origin_choice": 2, "cell": {"a": 4.941, "c": 8.062}, "sites": [["Cs", "2c", 0.25, 0.25, 0.3505], ["Na", "2a", 0.75, 0.25, 0], ["Se", "2c", 0.25, 0.25, 0.8045]], "relaxed_in": "r²SCAN+rVV10", "starting_structure": "a measured one from the Crystallography Open Database"}, "ground_state": {"method": "r²SCAN+rVV10", "program": "dft", "energy_above_hull_meV_per_atom": 0, "magnetic_order": "none"}, "notes_on_the_results": {"notes": ["Two bands meet at the valence top.", "The remaining notes are on the crystal's structure and ground state.", "Learned potentials relaxed some other structures of this formula and put them higher, and DFT didn't calculate them, so one may still be lower."]}, "run_times": {"this_property": ["r²SCAN+rVV10 single point with band energies (6 atoms, 75 k-points, bands at 40 k-points): 8 s on 4 vCPUs (AMD EPYC).", "r²SCAN+rVV10 single point with band energies, 5 runs (6 atoms, 75 k-points): from 4 s (bands at 128 k-points) to 9 s (bands at 320 k-points) on 16 vCPUs (AMD EPYC), summing to 35 s.", "BoltzTraP2, band interpolation and Boltzmann transport (6 atoms, 7 bands, 556 irreducible k-points): 18 s on 4 vCPUs (AMD EPYC).", "Together these used 11 vCPU-minutes."]}}